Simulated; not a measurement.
{"subject": "Segregation of S in place of Si to the coincidence interface of tetragonal MoSi2(110) with Si-terminated 3C-SiC(111)", "series": ["Guests in place of Si at the coincidence interface of tetragonal MoSi2(110) with Si-terminated 3C-SiC(111), in which the guest changes", "S in place of Si at the interfaces of MoSi2 (C11b), in which the other material or the faces that meet changes"], "method": "Plane-wave PAW r²SCAN, at a cutoff of 450 eV, with no spin–orbit coupling, zero-point energy or entropy. The periodic cell has 144 sites and one guest for every 0.71 nm² of the interface, 9.0 Å from its images. Its size is fixed, and its second interface, whose atoms are held, is 13.5 Å away across the MoSi2. The learned potential PET-MAD proposed forms at the interface from 73 starts. r²SCAN relaxed 8 of those forms, mostly the likeliest to be lowest. The perfect crystal, in a cell of 81 sites, was searched likewise. Throughout, the perfect crystal included, the guest replaces one Si atom. It may prefer another sort of site, which isn't compared here. A guest beside a vacancy wasn't tried, and a large one may lie lower there. Nor was it tried on the sites of the SiC or inside that, where it may lie lower. Relaxations ran to 0.015 eV/Å, looser than the program's default, on 6 k-points with a Gaussian smearing of 0.25 eV. Each energy is a single point on 35 k-points, at a smearing of 0.15 eV, with a search for lower electronic states, extrapolated to no smearing. In those the program solves a few k-points and interpolates to the rest, which isn't its default, and the search's trials take a coarser mesh. The other cells' meshes are about as dense. The other methods are such single points on r²SCAN's lowest structures, scaled to their own volume of MoSi2: PBEsol (390 eV, lengths × 0.9978) and RPBE (390 eV, lengths × 1.0101). Neighbours are an element's atoms up to 1.25 times as far as its nearest. A segregation energy is a form's energy less that of the guest's lowest form in the perfect crystal, so a negative one means that the interface binds it. The perfect crystal's lowest form was also relaxed in r²SCAN in a cell of 432 sites. That changes its lowest energy by -0.15 eV in r²SCAN, -0.11 eV in PBEsol and -0.08 eV in RPBE, and the segregation energies count from there. Whether the guest would dissolve or precipitate isn't tested.", "known_errors": "In our tests on 6 cases at interfaces, twice the area moved the lowest segregation energy by 0.04 eV on average (8% of the mean size, and at most 0.11 eV), and the change in the work of separation by 0.07 eV on average (8% of the mean size, and at most 0.18 eV). Harder searches on other potentials found a form over 0.05 eV lower, in the bulk or at the interface, in none of 20 random cases, and on the faces in 4 of 20. None of those tests had a compound wire or SiO2. In MoSi2 and WSi2 a defect's energy can converge slowly with the cell's size. So a weak binding's sign may differ at a lower coverage. ", "lab_check": "Too few measurements could be compared to pass or fail our segregation energies at interfaces. Against the only one, a loosely measured enthalpy at Al's interface with Al₂O₃, r²SCAN bound the guest too weakly, by 57% of the measured size.", "clean_interface": {"method": "r²SCAN", "surface_cells_of_wire_and_partner": [4, 9], "angle_between_their_shortest_lattice_vectors_deg": 0.1, "wire_strain_percent": 0, "partner_principal_strains_percent": [-2.0, -2.3], "wire_thickness_A": 13.5, "partner_thickness_A": 10.5, "wire_atoms_in_a_full_layer": 12, "wire_atoms_added_at_the_interface": 0, "wires_outer_layers": [{"atoms": 12, "spacing_from_the_partners_first_layer_A": 2.42}], "pairs_across_the_interface": {"Mo-C": {"shortest_A": 3.04}, "Mo-Si": {"shortest_A": 2.52, "within_3.18_A": {"pairs_per_nm2": 9.9, "mean_A": 2.78}}, "Si-C": {"shortest_A": 3.09}, "Si-Si": {"shortest_A": 2.34, "within_2.66_A": {"pairs_per_nm2": 2.8, "mean_A": 2.4}}}, "work_of_separation_J_m2": 3.28, "work_of_parting_one_layer_within_the_wire_J_m2": 4.05, "found_by": "learned potentials' searches over translations and the number of the wire's formula units, with the lowest forms relaxed in r²SCAN. The orientation and termination were chosen, and the interface was kept sharp."}, "in_the_perfect_crystal": [{"form": "in place of Si", "r²SCAN": {"site_without_the_guest": {"neighbours": "9 Si at a mean 2.88 Å and 5 Mo at a mean 2.60 Å", "Voronoi_volume_A3": 13.4}, "guest_to_neighbours_A": {"Mo": [2.54, 2.54, 2.54, 2.54, 2.64], "Si": [2.62, 2.72, 2.72, 2.72, 2.72, 3.22, 3.22, 3.22, 3.22]}, "guest_Voronoi_volume_A3": 13.6, "largest_move_of_the_host_A": 0.09, "guest_Bader_charge_e": -0.89}}], "at_the_interface": [{"form": "in place of Si, 1.1 Å from the plane", "such_places_per_nm2": 1.41, "r²SCAN": {"site_without_the_guest": {"neighbours": "5 Si at a mean 2.61 Å and 4 Mo at a mean 2.61 Å", "Voronoi_volume_A3": 14.3}, "guest_off_that_site_A": 0.47, "guest_to_neighbours_A": {"Si": [2.19, 2.73], "Mo": [2.57, 2.57, 2.59, 3.17]}, "guest_Voronoi_volume_A3": 15.4, "largest_move_of_the_host_A": 0.21, "guest_Bader_charge_e": -1.13, "segregation_energy_eV": -2.03}}, {"form": "in place of Si, 1.0 Å from the plane", "such_places_per_nm2": 1.41, "r²SCAN": {"site_without_the_guest": {"neighbours": "5 Si at a mean 2.60 Å and 4 Mo at a mean 2.66 Å", "Voronoi_volume_A3": 14.3}, "guest_to_neighbours_A": {"Si": [2.18], "Mo": [2.53, 2.54, 2.54, 3.11]}, "guest_Voronoi_volume_A3": 14.9, "largest_move_of_the_host_A": 0.34, "guest_Bader_charge_e": -1.14, "segregation_energy_eV": -1.84}}, {"form": "in place of Si, 1.3 Å from the plane", "such_places_per_nm2": 1.41, "r²SCAN": {"site_without_the_guest": {"neighbours": "7 Si at a mean 2.74 Å, 4 Mo at a mean 2.61 Å and 1 C at a mean 3.15 Å", "Voronoi_volume_A3": 14.1}, "guest_to_neighbours_A": {"Mo": [2.46, 2.6, 2.61, 2.63], "Si": [2.6, 2.6, 2.66, 2.71, 2.96, 3.02, 3.12, 3.18], "C": [3.11]}, "guest_Voronoi_volume_A3": 14.4, "largest_move_of_the_host_A": 0.2, "guest_Bader_charge_e": -0.91, "segregation_energy_eV": -1.47}}, {"form": "in place of Si, 1.3 Å from the plane", "such_places_per_nm2": 1.41, "r²SCAN": {"site_without_the_guest": {"neighbours": "8 Si at a mean 2.83 Å, 4 Mo at a mean 2.60 Å and 3 C at a mean 3.67 Å", "Voronoi_volume_A3": 14.3}, "guest_to_neighbours_A": {"Mo": [2.51, 2.54, 2.61, 2.63], "Si": [2.63, 2.63, 2.69, 2.76, 2.82, 3.05, 3.18, 3.19], "C": [3.21, 3.78, 3.97]}, "guest_Voronoi_volume_A3": 14.6, "largest_move_of_the_host_A": 0.14, "guest_Bader_charge_e": -0.89, "segregation_energy_eV": -1.4}}, {"form": "in place of Si, 0.7 Å from the plane", "such_places_per_nm2": 1.41, "r²SCAN": {"site_without_the_guest": {"neighbours": "8 Si at a mean 2.81 Å, 4 Mo at a mean 2.59 Å and 2 C at a mean 3.50 Å", "Voronoi_volume_A3": 14.2}, "guest_off_that_site_A": 1.03, "guest_to_neighbours_A": {"Si": [2.13, 2.2], "Mo": [2.45, 2.47]}, "guest_Voronoi_volume_A3": 15.8, "largest_move_of_the_host_A": 0.5, "guest_Bader_charge_e": -1.39, "segregation_energy_eV": -1.34}}, {"form": "in place of Si, 1.1 Å from the plane", "such_places_per_nm2": 1.41, "r²SCAN": {"site_without_the_guest": {"neighbours": "6 Si at a mean 2.69 Å, 4 Mo at a mean 2.62 Å and 3 C at a mean 3.52 Å", "Voronoi_volume_A3": 14.2}, "guest_to_neighbours_A": {"Mo": [2.5, 2.51, 2.55, 2.6], "Si": [2.64, 2.65, 2.71, 2.77, 2.9, 2.98, 3.14, 3.2], "C": [3.28, 3.76, 3.83]}, "guest_Voronoi_volume_A3": 14.5, "largest_move_of_the_host_A": 0.26, "guest_Bader_charge_e": -0.87, "segregation_energy_eV": -1.28}}, {"form": "in place of Si, 1.1 Å from the plane (the roomiest site)", "such_places_per_nm2": 1.41, "r²SCAN": {"site_without_the_guest": {"neighbours": "4 Mo at a mean 2.63 Å, 7 Si at a mean 2.77 Å and 3 C at a mean 3.53 Å", "Voronoi_volume_A3": 14.4}, "guest_to_neighbours_A": {"Mo": [2.47, 2.5, 2.51, 2.63], "Si": [2.67, 2.68, 2.7, 2.71, 2.9, 3.01, 3.15, 3.18], "C": [3.28, 3.81, 3.9]}, "guest_Voronoi_volume_A3": 14.4, "largest_move_of_the_host_A": 0.28, "guest_Bader_charge_e": -0.86, "segregation_energy_eV": -1.19}}, {"form": "in place of Si, 3.5 Å from the plane (the tightest site)", "such_places_per_nm2": 1.41, "r²SCAN": {"site_without_the_guest": {"neighbours": "5 Mo at a mean 2.58 Å and 8 Si at a mean 2.82 Å", "Voronoi_volume_A3": 13.1}, "guest_to_neighbours_A": {"Mo": [2.39, 2.5, 2.55, 2.56, 2.65], "Si": [2.65, 2.69, 2.7, 2.71, 2.78, 3.19, 3.2, 3.22, 3.24]}, "guest_Voronoi_volume_A3": 13.4, "largest_move_of_the_host_A": 0.2, "guest_Bader_charge_e": -0.9, "segregation_energy_eV": -0.9}}], "lowest_form": {"segregation_energy_eV": {"r²SCAN": -2.03, "PBEsol": -1.73, "RPBE": -1.86}, "agreement": "The methods agree on the sign. In r²SCAN, PBEsol and RPBE the interface binds the guest. They span 0.30 eV, or 15% of the largest."}, "cohesion": {"method": "The cell is parted between its two materials by 13 Å of vacuum, with a dipole correction, and relaxed. The change in the work of separation is the guest's energy on the faces less that in its lowest form at the interface (Rice and Wang's measure), so a positive one strengthens it and a negative one embrittles it. This is ideal brittle parting, with no plasticity, and it matters only as far as the guest gathers there. r²SCAN relaxed 3 forms on the faces, all but one from the potential. The two materials stay joined at the cell's second interface.", "lab_check": "This sort missed its lab check, of the sign of a guest's effect on adhesion. With the guest in the lowest form that counted on either face, r²SCAN (in some cases r²SCAN+rVV10) had the right sign in 12 of 13 cases where it lowers a measured adhesion, and in 6 of 11 where it raises one (3 of 11 before we found values on oxides' faces unsound, and stopped counting them). With the guest kept on the wire's face those were 9 of 13 and 9 of 11. Most of the measurements are loose, and a bare face can be far more reactive than a real one.", "doubts": ["Some of these results are doubtful; see the notes after them."], "with_the_guest_on_the_face_of_the_wire": {"form": "1.2 Å beyond the outermost plane of the face of MoSi2, with one Si site left empty 1.7 Å away", "r²SCAN": {"site_without_the_guest": {"neighbours": "4 Si at a mean 2.61 Å and 4 Mo at a mean 2.61 Å"}, "guest_off_that_site_A": 1.72, "guest_to_neighbours_A": {"Si": [2.11], "Mo": [2.56, 2.6]}, "largest_move_of_the_host_A": 0.26, "guest_Bader_charge_e": -1.2, "change_in_work_function_eV": 0.36, "segregation_energy_eV": -2.59}, "change_in_work_of_separation_eV_per_guest": {"r²SCAN": -0.56, "PBEsol": -0.25, "RPBE": -0.66}, "at_this_coverage": {"r²SCAN": {"J_m2": -0.13, "percent_of_the_clean_work": -3.9}}, "agreement": "The methods agree on the sign. In r²SCAN, PBEsol and RPBE it lowers the work of this parting, which isn't the easiest. They span 0.41 eV, or 62% of the largest."}, "with_the_guest_on_the_face_of_the_other_material": {"form": "1.7 Å beyond the outermost plane of the face of SiC, with one Si site left empty on the other face", "r²SCAN": {"site_without_the_guest": {"neighbours": "4 Si at a mean 2.61 Å and 4 Mo at a mean 2.61 Å"}, "guest_to_neighbours_A": {"Si": [2.37, 2.38, 2.38], "C": [2.98, 2.98, 2.98]}, "largest_move_of_the_host_A": 0.17, "guest_Bader_charge_e": -1.21, "change_in_work_function_eV": -1.13, "segregation_energy_eV": -3.2}, "change_in_work_of_separation_eV_per_guest": {"r²SCAN": -1.17, "PBEsol": -1.14}, "at_this_coverage": {"r²SCAN": {"J_m2": -0.26, "percent_of_the_clean_work": -8.1}}}, "notes_on_the_results": {"doubts": ["In r²SCAN, PBEsol and RPBE, on the faces, the cell without the guest is magnetic, and the guest can change its moments."]}}, "structure": {"about": "The lowest form at the interface, relaxed in r²SCAN, in Å, from the guest outwards. The interface is normal to z.", "cell": [[9.035, 0.0, 0.0], [4.496, 7.837, 0.0], [-0.496, 0.055, 24.047]], "atoms": "S 0.00 0.00 0.00; Si -0.02 0.09 2.19; Mo 0.02 2.52 -0.52; Mo 2.18 -1.26 -0.51; Mo -2.18 -1.30 -0.53; Si 2.30 1.31 -0.65; Si -2.35 1.33 -0.59; Si 0.01 -2.74 -0.59; Si -1.12 -0.70 -2.81; Mo 1.16 0.62 -2.88; C 1.49 -0.76 2.71; C -1.53 -0.77 2.69; C -0.02 1.84 2.69; Si -1.54 -2.46 1.89; Si 1.56 -2.45 1.92; Si 2.95 0.03 1.89; Si -1.09 1.89 -2.75; Si -2.99 0.06 1.90; Si 1.14 -1.96 -2.75; Si 1.42 2.70 1.89; Si -1.45 2.74 1.93; C 0.01 -3.36 2.48; C 2.97 1.83 2.47; C -3.00 1.84 2.49; Si 1.11 3.21 -2.75; Si 3.38 -0.71 -2.75; Mo -3.37 0.59 -2.82; Mo -1.12 -3.30 -2.82; Si 2.28 3.88 -0.52; Si 4.52 0.01 -0.53; Si -3.34 -1.99 -2.69; Si 3.39 1.91 -2.86; Si -1.52 -0.75 4.54; Si 1.51 -0.75 4.55; Si -0.01 1.88 4.55; Si 0.02 -0.07 -5.06; Si -4.49 -2.61 -0.36; C -3.01 -3.39 2.58; Mo 4.51 2.59 -0.74; C -4.53 -0.76 2.56; C 0.00 -1.62 5.14; C 1.51 1.01 5.13; C -1.53 1.01 5.14; Si -4.52 -2.52 1.98; Si 0.01 -3.35 4.42; Si 4.50 2.71 1.79; Si 2.99 1.86 4.39; Mo 0.00 2.55 -5.04; Si -2.26 1.23 -5.04; Si 2.25 1.23 -5.05; Si -3.01 1.87 4.42; Mo -2.24 -1.38 -5.05; Mo 2.28 -1.39 -5.04; Si 0.01 -2.69 -5.04; C -3.04 -1.63 5.11; C 3.02 -1.62 5.15; C -0.02 3.62 5.15; Si -3.01 -3.37 4.47; Si -4.53 -0.74 4.46; Si 2.26 3.85 -5.04; Si 4.54 -0.07 -5.04; C 4.50 1.01 5.05; C 3.00 3.60 5.06; Mo -5.62 -3.30 -2.72; Si 5.66 3.23 -2.81; Si 0.00 -1.60 7.01; Si 1.51 1.03 7.00; Si -1.52 1.03 7.01; Si -4.50 -2.69 -5.00; Mo 4.53 2.54 -5.06; C -6.02 -3.37 2.63; Mo 1.14 0.55 -7.30; Si -1.12 -0.76 -7.30; Si -1.11 1.87 -7.30; C 0.01 0.16 7.63; Si 1.16 -2.05 -7.30; Si -3.03 -1.60 6.99; Si 6.75 3.88 -0.50; Si 3.01 -1.61 7.03; Si -0.03 3.64 7.04; Si 1.13 3.16 -7.30; Mo -3.38 0.55 -7.29; Si 3.39 -0.76 -7.30; Mo -1.11 -3.37 -7.29; C -1.51 -2.47 7.58; C -3.03 0.15 7.59; C 3.01 0.14 7.62; C 1.49 -2.46 7.69; Si -6.02 -3.36 4.50; C 1.49 2.78 7.62; Si 3.40 1.86 -7.32; Si -3.35 -2.05 -7.30; C -1.53 2.75 7.69; Si 4.51 1.02 6.95; Si 3.00 3.63 6.95; C 6.00 3.61 5.10; C -4.51 -2.46 7.69; C 4.50 2.76 7.61; Si 6.80 3.86 -5.02; Si 0.03 0.20 9.51; Si 0.03 -0.12 -9.61; Si 5.63 3.16 -7.30; Mo -5.62 -3.36 -7.27; Mo 0.01 2.49 -9.52; Si -1.51 -2.44 9.45; Mo -2.23 -1.43 -9.52; Si -2.26 1.15 -9.56; Mo 2.28 -1.43 -9.52; Si 6.01 3.63 7.01; Si -3.02 0.18 9.45; Si -0.01 -2.74 -9.56; Si 2.26 1.17 -9.63; Si 3.03 0.18 9.49; Si 1.51 2.81 9.50; Si 1.50 -2.44 9.61; Si -1.53 2.79 9.62; C -1.49 -0.68 10.00; C 1.53 -0.66 10.24; C 0.03 1.93 10.24; Si 2.28 3.79 -9.59; Si 4.54 -0.11 -9.59; C 2.99 1.91 10.07; C -0.06 -3.32 10.18; C -3.07 1.87 10.18; Mo 4.52 2.48 -9.55; Si -4.50 -2.74 -9.50; Si 4.50 2.78 9.50; Si -4.52 -2.43 9.59; C -2.96 -3.29 10.17; C -4.49 -0.66 10.17; Mo 1.15 0.50 -11.78; Si -1.16 1.79 -11.72; Si 1.12 -2.15 -11.72; Si -1.57 -0.73 11.88; Si 6.78 3.79 -9.50; C -6.03 -3.31 10.17; Mo -3.36 0.48 -11.82; Si 1.09 3.09 -11.87; Mo -1.11 -3.40 -11.82; Si -3.35 -2.11 -11.70; Si 3.37 -0.85 -11.87; Si 2.93 1.87 11.96; Mo -5.61 -3.41 -11.63; Si 5.68 3.12 -11.74"}, "run_times": ["relaxations with the learned potential PET-MAD, which propose the guest's sites, 3 runs (81 to 144 atoms): 40 to 211 s each on 16 vCPUs (AMD EPYC, Intel Xeon).", "r²SCAN relaxation, 19 runs (81 to 144 atoms): 43 to 1,134 s each on 8 vCPUs (AMD EPYC, AMD EPYC 9755, Intel Xeon).", "r²SCAN single point, with a search for lower electronic states, in the DFT code, 4 runs (81 atoms): 231 to 327 s each on 8 vCPUs (AMD EPYC).", "PBEsol stresses of the perfect crystal, for its lattice, in the DFT code (3 atoms): 20 s on 16 vCPUs (AMD EPYC).", "PBEsol single point, with a search for lower electronic states, in the DFT code, 4 runs (81 atoms): 78 to 183 s each on 8 vCPUs (AMD EPYC).", "RPBE stresses of the perfect crystal, for its lattice, in the DFT code (3 atoms): 19 s on 16 vCPUs (AMD EPYC).", "RPBE single point, with a search for lower electronic states, in the DFT code, 4 runs (81 atoms): 99 to 178 s each on 8 vCPUs (AMD EPYC).", "r²SCAN single point, with a search for lower electronic states, in the DFT code (144 atoms): 356 s on 16 vCPUs (AMD EPYC).", "r²SCAN single point, with a search for lower electronic states, in the DFT code, 10 runs (144 atoms): 30 to 88 s each on one H200.", "PBEsol single point, with a search for lower electronic states, in the DFT code, 3 runs (144 atoms): 20 to 44 s each on one H200.", "PBEsol single point, with a search for lower electronic states, in the DFT code (144 atoms): 190 s on 16 vCPUs (AMD EPYC).", "RPBE single point, with a search for lower electronic states, in the DFT code, 3 runs (144 atoms): 17 to 50 s each on one H200.", "RPBE single point, with a search for lower electronic states, in the DFT code (144 atoms): 171 s on 16 vCPUs (AMD EPYC).", "r²SCAN single point, with a search for lower electronic states, in the DFT code, 3 runs (144 to 432 atoms): 57 to 89 s each on one H100.", "PBEsol single point, with a search for lower electronic states, in the DFT code, 3 runs (144 to 432 atoms): 21 to 49 s each on one H100.", "RPBE single point, with a search for lower electronic states, in the DFT code, 3 runs (144 to 432 atoms): 19 to 57 s each on one H100.", "rev-vdW-DF2 stresses of the perfect crystal, for its lattice, in the DFT code (3 atoms): 36 s on 16 vCPUs (Intel Xeon).", "rev-vdW-DF2 single point, with a search for lower electronic states, in the DFT code, 2 runs (81 atoms): 99 to 112 s each on 8 vCPUs (AMD EPYC).", "r²SCAN relaxation (432 atoms): 24 s on one H100.", "rev-vdW-DF2 single point, with a search for lower electronic states, in the DFT code, 2 runs (432 atoms): 23 to 34 s each on one H100."]}